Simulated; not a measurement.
{"formula": "Ba6O5F", "space_group": "C2/m", "property": "relaxed structure and formation energy", "method": {"name": "r²SCAN", "program": "dft", "known_error": "On oxides and halides in our tests, it missed measured formation enthalpies by 0.07 eV per atom and volumes by 1% on average. Its competing phases and elements may have used any of our builds. Put on one zero, their energies agreed within 0.13 meV per atom in nine of ten, but about one magnetic run in fifty ended in another state."}, "notes": ["A learned potential took the relaxation's first steps, and DFT finished it. No distortion of lower symmetry was looked for, except any that an order of spins or orbitals brings, so the crystal may be unstable against one.", "The hull is built from a list of measured and predicted phases of these elements, in the same method. Most of those were relaxed by a learned potential and then loosely by DFT, which in a few left the potential's cell as it was.", "The states at the Fermi level are averaged over about 0.1 eV.", "A label such as Ba1 counts that element's sites, in the structure's order.", "The formation energy is relative to bcc Ba, O₂ molecules and F₂ molecules.", "Our list of phases has no other structure of this formula, so none was compared."], "values": {"formation_energy_eV_per_atom": -2.801, "energy_above_hull_meV_per_atom": 24, "cohesive_energy_eV_per_atom": 5.08, "band_gap_eV": 0.0, "states_at_fermi_level_per_eV_per_atom": 0.19, "unenhanced_sommerfeld_coefficient_mJ_per_K2_per_mol_of_atoms": 0.44, "density_g_per_cm3": 6.02, "volume_Å3_per_atom": 21.21, "magnetic_order": "none", "dimensions_of_bonding": 3, "is_polar": false, "nearest_neighbours_Å": {"Ba–O": 2.67, "Ba–F": 2.84}, "neighbours": {"Ba1": "5 O (1 at 2.67, 2 at 2.77 and 2 at 2.79 Å) and 1 F at 2.87 Å [BaO₅F octahedron]", "Ba2": "5 O (1 at 2.67, 2 at 2.75 and 2 at 2.79 Å) and 1 F at 2.84 Å [BaO₅F octahedron]", "O1": "6 Ba (2 at 2.67 and 4 at 2.79 Å)", "O2": "6 Ba (2 at 2.67 and 4 at 2.79 Å)", "O3": "6 Ba (4 at 2.75 and 2 at 2.77 Å)", "F": "6 Ba (4 at 2.84 and 2 at 2.87 Å)"}, "shortest_distances_of_other_pairs_Å": {"Ba–Ba": 3.83}, "lowest_mixture_of_other_formulas": [{"formula": "BaO", "space_group": "Fm-3m", "share_of_atoms": 0.75, "formation_energy_eV_per_atom": -2.759, "structure_is_from": "the Materials Project"}, {"formula": "BaF2", "space_group": "Fm-3m", "share_of_atoms": 0.125, "formation_energy_eV_per_atom": -4.183, "structure_is_from": "the Materials Project"}, {"formula": "Ba2O", "space_group": "Ibam", "share_of_atoms": 0.125, "formation_energy_eV_per_atom": -1.86, "structure_is_from": "our own calculations"}], "energy_above_that_mixture_meV_per_atom": 24}, "structure": {"cell": {"a": 6.778, "b": 11.761, "c": 6.774, "beta": 109.51}, "sites": [["Ba", "4i", 0.2412, 0, 0.7593], ["Ba", "8j", 0.2433, 0.1723, 0.2468], ["O", "2a", 0, 0, 0], ["O", "4g", 0, 0.3309, 0], ["O", "4h", 0, 0.1661, 0.5], ["F", "2d", 0, 0.5, 0.5]], "relaxed_in": "r²SCAN", "before_relaxation": {"source": "a calculated one from the Alexandria database", "space_group": "C2/m", "cell": {"a": 6.871, "b": 11.914, "c": 6.868, "beta": 109.54}, "sites": [["Ba", "4i", 0.2407, 0, 0.7597], ["Ba", "8j", 0.2427, 0.1727, 0.2466], ["O", "2a", 0, 0, 0], ["O", "4g", 0, 0.3309, 0], ["O", "4h", 0, 0.1661, 0.5], ["F", "2d", 0, 0.5, 0.5]]}}, "notes_on_the_results": {"notes": ["Through its 5 O and 1 F, each Ba shares edges with 12 Ba, and corners with 6 Ba (Ba–O/F–Ba 177 to 180°).", "The relaxed crystal is itself among the listed phases, one from Alexandria.", "No moments survive from a start with parallel spins. The first, coarse run had moments, which died in the relaxation.", "Its Fermi level lies about 0.7 eV above a gap of about 2.4 eV, with 1 electron between them for every 12 atoms."]}, "run_times": {"relaxation_and_ground_state": ["The learned potential PET-MAD, first guess at the structure, which DFT may not use (12 atoms): 11 s on 4 vCPUs (Intel Xeon).", "r²SCAN single point, 3 runs (12 atoms): from 11 s (80 k-points, light settings) to 20 s (36 k-points, spin-polarised) on 4 vCPUs (AMD EPYC), summing to 48 s.", "r²SCAN single point (12 atoms, 360 k-points): 13 s on 16 vCPUs (AMD EPYC).", "r²SCAN relaxation (12 atoms, 180 k-points, spin-polarised, 4 steps): 19 s on 16 vCPUs (AMD EPYC).", "r²SCAN single point with band energies (12 atoms, 192 k-points, bands at 269 k-points): 22 s on 16 vCPUs (AMD EPYC).", "Together these used 18 vCPU-minutes."]}}